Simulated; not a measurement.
{"formula": "ZnInAsTe", "space_group": "R3m", "property": "Bader charges", "method": {"name": "r²SCAN+rVV10, with Bader's analysis of the density", "program": "our DFT code", "known_error": "In our tests on over 100 crystals, our DFT code's and VASP's mean charges of an element differed by 0.01 e in the median, and by about 0.3 e at most, in perchlorates, where our DFT code's match a calculation with all the electrons."}, "notes": ["A Bader charge is not an oxidation state: in a salt it's usually smaller, and in an alloy it also counts how the atoms share the space.", "Our own script averages the atoms' charges, and gives any maximum of the density on a bond between two like atoms of a non-metal or metalloid to those atoms.", "The values leave out spin–orbit coupling.", "The remaining notes are on the crystal's structure and ground state.", "Without spin–orbit coupling, a narrow gap in r²SCAN+rVV10 of a compound of Sb, Te, Hg or Tl can be too wide as well as too narrow.", "With spin–orbit coupling a gap in r²SCAN+rVV10 is usually too narrow, so it needn't be nearer the real one than the gap without."], "structure": {"cell": {"a": 4.302, "c": 21.1}, "sites": [["Zn", "3a", 0, 0, 0], ["In", "3a", 0, 0, 0.4875], ["As", "3a", 0, 0, 0.1148], ["Te", "3a", 0, 0, 0.6226]], "relaxed_in": "r²SCAN+rVV10", "starting_structure": "a calculated one, made by putting other elements into a structure from the Materials Project or the Crystallography Open Database and relaxing it with the learned potential PET-OMat"}, "values": {"mean_charges_e": {"Zn": 0.59, "In": 0.84, "As": -0.81, "Te": -0.62}, "mean_basin_volumes_Å3": {"Zn": 16.7, "In": 23.7, "As": 31.9, "Te": 40.4}}, "ground_state": {"method": "r²SCAN+rVV10", "program": "our DFT code", "energy_above_hull_meV_per_atom": 10, "magnetic_order": "none"}, "run_times": {"this_property": ["Our DFT code, r²SCAN+rVV10 single point with Bader charges (4 atoms, 392 k-points): 23 s on 4 vCPUs (AMD EPYC)."]}}